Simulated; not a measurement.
{"formula": "Cs2PuO4", "space_group": "I4/mmm", "property": "magnetic ordering temperature, exchange couplings and magnons", "method": {"name": "r²SCAN+U (U = 1 eV on Pu) fit to collinear orders' energies, with a classical Monte Carlo", "program": "The DFT code and UppASD 6.0.2", "known_error": "Our tests had too few crystals with such spins to give its error."}, "notes": ["The couplings are from the energies of collinear orders, with the relaxed crystal held. 14 runs were made, in cells of up to 28 atoms. The k-meshes have 16 to 36 points. The order's distortion, which is averaged out of the structure, is left out of these runs too. It lowers the calculated order, so the model can understate that order's stability and its ordering temperature.", "The Curie–Weiss temperature is much rougher than an ordering temperature, and can have the wrong sign where couplings compete.", "With the same couplings, quantum spins S would have mean-field and Curie–Weiss temperatures (S + 1)/S times as large as these classical ones.", "With a U the couplings and magnons may still be too strong. Classical spins order too low, which can hide that in the temperature.", "The remaining notes are on the crystal's structure and ground state.", "r²SCAN+U can choose the wrong magnetic order, or give one to a crystal that really has none."], "caution": "Some of these results are doubtful; see the notes after them.", "structure": {"cell": {"a": 4.408, "c": 14.765}, "sites": [["Cs", "4e", 0, 0, 0.3484], ["Pu", "2a", 0, 0, 0], ["O", "4c", 0, 0.5, 0], ["O", "4e", 0, 0, 0.1267]], "relaxed_in": "r²SCAN+U (U = 1 eV on Pu)", "starting_structure": "a calculated one from the Materials Project"}, "values": {"neel_temperature_K": null}, "ground_state": {"method": "r²SCAN+U", "program": "dft", "energy_above_hull_meV_per_atom": 0, "magnetic_order": "antiferromagnetic"}, "notes_on_the_results": {"notes": ["Because of the f moments of Pu, none of the figures below is given as a value.", "They are fitted to E = −Σ J e·e over pairs of unit vectors, so a positive J favours parallel spins. There are 4 couplings, out to 8.8 Å, which take in those of longer bonds. The fit misses the energies by 0.01 meV per spin, where those energies span 13 meV per spin. The spins are Pu 2.0 μB, by the orders' net moments. Spin–orbit coupling is left out, and the functional describes the f moments of Pu badly, so what follows may be far from the truth.", "The chief couplings in meV, each with the first atom's number of such neighbours and how their spins lie: Pu–Pu −3.28 (4 at 4.41 Å, opposed), +0.10 (4 at 6.23 Å, parallel), 0.00 (8 at 8.01 Å, half opposed), −0.05 (4 at 8.82 Å, parallel).", "All of one atom's couplings add up to: Pu +13.3 meV. In such a sum each counts as positive where it favours this order. In the model, parallel spins lie 13 meV per spin above this order, with the structure held.", "In the model this order is stable against every small turn, so no spiral, canting or other order lies lower.", "In a classical Monte Carlo (UppASD) it orders at 22 K, against 52 K in mean field. In one direction its order has next to no stiffness, since its layers or chains are hardly coupled or since couplings cancel, and a lone layer or chain of such spins never quite orders. So the Monte Carlo's figure is only an estimate: the temperature at which the order spreads across the finite sample that was simulated, or across one of its layers. Whether and where the real crystal orders would depend on its anisotropy and on quantum fluctuations, which are left out. The Curie–Weiss temperature is −50 K for these classical spins.", "Magnons, by UppASD's linear spin-wave theory without anisotropy: their band is 14 meV wide, and long waves travel at 6.2 km/s in the fastest direction. The long waves' speed in the slowest direction couldn't be settled.", "The remaining notes are on the crystal's structure and ground state.", "The ground state's moments on plutonium are the spins alone, without the orbital moments that spin–orbit coupling brings. The real moments on plutonium, and their order, may be quite different, or they may vanish.", "An order of the f orbitals strains the crystal by up to 0.3% and shifts atoms by up to 0.03 Å, which is averaged out in the structure that is given."]}, "run_times": {"this_property": ["r²SCAN+U single point, 8 runs (spin-polarised): from 33 s (14 atoms, 36 k-points) to 2.6 min (28 atoms, 16 k-points) on 4 vCPUs (Intel Xeon), summing to 8.9 min.", "r²SCAN+U single point, 6 runs (28 atoms, spin-polarised): from 19 s (18 k-points) to 77 s (24 k-points) on 16 vCPUs, summing to 4.2 min.", "UppASD, classical Heisenberg Monte Carlo temperature scan with the model's ground state and spin waves (2 spins and 20 couplings per cell, supercells of some thousands of spins): 35 s on 16 vCPUs (AMD EPYC).", "Together these used 1.9 vCPU-hours."]}}